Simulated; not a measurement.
{"formula": "LaAgP2Se6", "space_group": "P-31c", "property": "band gap under pressure", "method": {"name": "r²SCAN+rVV10, from cells of slightly less and more volume with the shape and atoms relaxed, at 0 K", "program": "dft", "known_error": "In our tests of r²SCAN on nine mostly stiff crystals without moments, the gap's dE/d ln V was on average 1.0 eV from the measured one and its dE/dP 7 meV per GPa, though a soft crystal's error per GPa can be many times that."}, "notes": ["Its molecules, chains or layers are only weakly bound to one another, so the modulus, and any slope per GPa, is rough.", "The remaining notes are on the crystal's structure and ground state.", "r²SCAN+rVV10 puts Cu's and Ag's filled d levels too high, so such a compound's gap is typically 0.6 to 1.1 eV too narrow, and can close."], "caution": "Some of these results are doubtful; see the notes after them.", "values": {"gap_slope_with_pressure_meV_per_GPa": -43.8, "gap_slope_with_log_volume_eV": 0.92, "least_direct_gap_slope_with_log_volume_eV": 1.01, "hydrostatic_bulk_modulus_GPa": 21.0}, "structure": {"cell": {"a": 6.751, "c": 13.72}, "sites": [["Ag", "2c", "1/3", "2/3", 0.25], ["La", "2a", 0, 0, 0.25], ["P", "4f", "1/3", "2/3", 0.6668], ["Se", "12i", 0.0162, 0.3668, 0.618]], "relaxed_in": "r²SCAN+rVV10", "starting_structure": "a guess, made by putting other elements into another crystal's structure, and relaxing or resizing it with learned potentials"}, "ground_state": {"method": "r²SCAN+rVV10", "program": "dft", "energy_above_hull_meV_per_atom": 53, "band_gap_eV": 1.7, "magnetic_order": "none"}, "notes_on_the_results": {"notes": ["With 2% less and more volume (steps of 0.02 in ln V), and the shape and atoms relaxed, the pressure changes by +0.46 and −0.38 GPa, which is a bulk modulus of 21.0 GPa. Each 1% of volume changes a by 0.17% and c by 0.65%.", "The r²SCAN+rVV10 gap changes by −17 meV when squeezed and by +19 meV when stretched, so dE/d ln V is 0.92 eV and dE/dP is −43.8 meV per GPa.", "The least direct gap changes by −20 meV when squeezed and by +21 meV when stretched, so its dE/d ln V is 1.01 eV and its dE/dP is −48.2 meV per GPa.", "A slope of under 1 eV in the volume is within the method's error, so even its sign is unsure."]}, "run_times": {"this_property": ["r²SCAN+rVV10 relaxation in a fixed cell, 5 runs (20 atoms, 75 k-points): from 10 s (1 step) to 27 s (5 steps) on 16 vCPUs (AMD EPYC), summing to 95 s.", "r²SCAN+rVV10 single point with band energies, 3 runs (20 atoms, 32 k-points, bands at 23 k-points): 12 to 14 s each on 16 vCPUs (AMD EPYC), summing to 38 s.", "Together these used 35 vCPU-minutes."]}}